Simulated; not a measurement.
{"formula": "Mn2GaC", "space_group": "R3m", "property": "plasma frequency and Fermi velocity", "method": {"name": "r²SCAN", "program": "The DFT code and BoltzTraP2 26.3.1", "known_error": "In our tests on 28 metals, its plasma frequencies missed the measured ones by 13% in the median and were mostly too high, most of all in the magnets Fe and FeSn, at 1.7 and 2.6 times the measured."}, "notes": ["BoltzTraP2 interpolated the bands from 612 irreducible k-points. The sums over the Fermi surface are at 300 K, without spin–orbit coupling. The plasma frequency is Drude's, unscreened. All electrons are taken to have one mean free path λ, which isn't calculated. Correlations that make electrons heavier are left out.", "These are the figures of the magnetic order that is given, and can change much with that order.", "The remaining notes are on the crystal's structure and ground state.", "r²SCAN can give a metal moments that are too large, or that the real one lacks, and can choose the wrong order."], "caution": "The crystal's structure or ground state is in some doubt; see the notes after the results.", "values": {"plasma_frequency_eV": 2.76, "rms_fermi_velocity_1e5_m_per_s": 2.8, "resistivity_times_mean_free_path_1e-16_ohm_m2": 20.0, "lowest_plasma_frequency_eV": 2.28, "highest_plasma_frequency_eV": 2.97, "resistivity_times_mean_free_path_along_best_axis_1e-16_ohm_m2": 19.2, "resistivity_times_mean_free_path_along_worst_axis_1e-16_ohm_m2": 21.8}, "structure": {"cell": {"a": 2.874, "c": 18.967}, "sites": [["Mn", "3a", 0, 0, 0], ["Mn", "3a", 0, 0, 0.2193], ["Ga", "3a", 0, 0, 0.4427], ["C", "3a", 0, 0, 0.6103]], "relaxed_in": "r²SCAN", "starting_structure": "a calculated one from the Alexandria database"}, "ground_state": {"method": "r²SCAN", "program": "dft", "energy_above_hull_meV_per_atom": 36, "magnetic_order": "antiferromagnetic"}, "notes_on_the_results": {"notes": ["The plasma frequency is 2.97 eV in the ab plane and 2.28 along c, with a root mean square of 2.76. On their own k-mesh, these sums have 0.42 states per eV and atom at the Fermi level.", "The resistivity times λ is 19.2 × 10⁻¹⁶ Ω m² in the ab plane and 21.8 along c, with a harmonic mean of 20.0.", "The remaining notes are on the crystal's structure and ground state.", "The crystal lies 36 meV per atom above another structure of this formula, one built by analogy with a form of Cr₂GaC, in space group P6_3/mmc."]}, "run_times": {"this_property": ["r²SCAN single point with band energies, 5 runs (8 atoms, 2,888 k-points, spin-polarised): from 18 s (bands at 111 k-points) to 35 s (bands at 612 k-points) on 16 vCPUs (AMD EPYC), summing to 2.2 min.", "BoltzTraP2, band interpolation and Boltzmann transport, 3 runs (8 atoms, 8 bands): from 6 s (266 irreducible k-points) to 7 s (612 irreducible k-points) on 4 vCPUs (Intel Xeon), summing to 20 s.", "Together these used 36 vCPU-minutes."]}}